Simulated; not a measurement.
{"material": "amorphous Hf₅₈Al₄₂ oxynitride with 50% N", "family": "amorphous high-κ oxides", "design": {"base": "Hf", "second": "Al", "second_percent": 42, "third": null, "third_percent": 0, "fourth": null, "fourth_percent": 0, "nitrogen": 50}, "nominal_atomic_percent": {"Al": 17.27, "Hf": 23.85, "N": 29.44, "O": 29.44}, "method": "One cell of this glass, which learned potentials quenched from the melt and DFT then relaxed. One cell's values scatter about the glass's. Springs kept the hot anions from pairing. So fast a quench leaves more disorder than a real glass has, and the composition may really crystallise or unmix. VASP then calculated the cells in r²SCAN+rVV10 at one k-point, without spin. A cell counts as relaxed if no force is over 0.15 eV/Å. A learned potential proposes how the ions follow a strain or a field, and directions in which it slides are pinned. That can leave one cell's modulus a fifth too high. The moduli are Voigt's averages, an upper bound. Neighbours are counted within 1.32 times the cation's usual distance to its three nearest anions, and their means are over the cations. The mean bond length averages each kind of bond's median. The formation energy is from the elements' crystals and molecules, whose runs had their own cutoff and k-meshes, with no correction. The electrons' responses are plain r²SCAN's. The spectrum is of independent electrons on a finer mesh, with the empty bands raised by HSE06's shift. Tauc's line is fitted where α is 30,000 to 200,000 per cm, and no gap is given where it ends well below the cells' lowest transitions. The index is at 633 nm, from ε∞ in a finite field, with that spectrum's dispersion.", "check_against_measurements": {"summary": "Against measurements on dense films and bulk glasses of oxides and oxynitrides, this method's mean error, and its root-mean-square error in a change, were: density 1% low and 5% (45 cases); Young's modulus 18% low and 21% (29 cases); index 1% high and 3% (34 cases); dielectric constant κ 3% low and 37% (76 cases); Tauc gap 13% low and 23% (31 cases, and 1 with no value). Over amorphous materials of all sorts, they were 1% high and 2% for 50 bond lengths, and 1% high and 13% for 53 coordination numbers. No formation energy or thermal conductivity was compared.", "properties": {"density": {"bar": "met", "least_change_taken_as_resolved": "12%"}, "Young's modulus": {"bar": "missed, with an error in a change of 21% (23% among films), against a bar of 11% and 64% for predicting no change", "least_change_taken_as_resolved": "26%"}, "refractive index": {"bar": "missed, with an error in a change of 4.1% among films, against a bar of 3.5% and 19% for predicting no change", "least_change_taken_as_resolved": "7%"}, "dielectric constant κ": {"bar": "missed, with an error in a change of 37% (45% among films), against a bar of 15% and 90% for predicting no change", "least_change_taken_as_resolved": "57%"}, "Tauc gap": {"bar": "missed, with an error in a change of 23%, against a bar of 9% and 39% for predicting no change", "least_change_taken_as_resolved": "26%"}, "mean bond length": {"bar": "missed, with an error in a change of 2.7% among films, against a bar of 2% and 22% for predicting no change", "least_change_taken_as_resolved": "4%"}, "mean coordination number": {"bar": "missed, with an error in a change of 13% (15% among films), against a bar of 10% and 69% for predicting no change", "least_change_taken_as_resolved": "17%"}}}, "atoms_in_the_cell": {"Al": 17, "Hf": 23, "N": 29, "O": 28}, "density_g_per_cm3": 7.735, "youngs_modulus_gpa": 163.612, "mean_coordination": 5.35, "mean_bond_length_angstrom": 2.048, "formation_energy_ev_per_atom": -2.467, "bulk_modulus_gpa": 121.6, "shear_modulus_gpa": 64.124, "failures": [], "structure_from_the_learned_potential": {"cubic_cell_side_angstrom": 10.56, "positions_angstrom": {"Al": [[2.428, 6.695, 6.007], [4.207, 8.392, 9.76], [1.486, 1.701, 7.353], [9.42, 6.39, 9.846], [6.753, 1.821, 3.448], [4.685, 8.549, 4.949], [6.43, 6.347, 0.112], [9.729, 10.188, 7.477], [3.251, 4.024, 7.502], [7.205, 3.758, 0.777], [3.422, 2.188, 10.114], [7.587, 7.421, 5.263], [10.045, 7.379, 6.916], [1.008, 0.653, 9.97], [8.813, 10.031, 4.198], [0.366, 4.657, 7.583], [8.952, 2.352, 5.865]], "Hf": [[1.686, 6.345, 2.431], [3.888, 1.513, 5.149], [0.081, 3.834, 0.344], [6.35, 7.188, 7.93], [1.408, 1.73, 2.771], [8.903, 3.826, 3.229], [6.08, 0.028, 9.767], [1.057, 4.172, 4.998], [8.797, 6.882, 2.435], [3.95, 3.498, 2.606], [6.712, 10.543, 6.761], [3.533, 9.972, 7.505], [1.073, 8.408, 9.968], [5.181, 4.985, 5.85], [1.511, 9.499, 4.989], [6.308, 9.211, 2.073], [8.972, 1.013, 1.494], [3.075, 9.251, 1.978], [8.165, 4.798, 7.695], [5.518, 6.218, 2.951], [5.708, 2.986, 8.319], [3.754, 5.367, 0.07], [8.74, 1.881, 8.789]], "N": [[5.388, 9.097, 8.401], [2.66, 8.671, 8.814], [3.575, 5.54, 2.231], [7.672, 2.509, 2.011], [4.911, 6.738, 9.711], [9.932, 4.657, 9.093], [5.754, 6.947, 5.106], [2.252, 0.578, 6.124], [10.139, 1.76, 10.417], [6.929, 7.336, 1.588], [1.602, 3.5, 6.966], [7.686, 2.706, 7.244], [4.51, 2.979, 6.474], [2.386, 1.201, 8.906], [10.41, 9.042, 6.173], [4.68, 8.411, 3.093], [8.455, 6.488, 6.587], [3.589, 5.65, 6.795], [2.602, 2.425, 1.245], [5.731, 4.806, 0.997], [8.47, 8.268, 3.836], [6.172, 5.019, 7.617], [4.792, 9.564, 0.611], [4.976, 10.335, 5.578], [8.02, 0.063, 8.477], [2.479, 2.992, 3.992], [3.812, 3.811, 9.247], [7.69, 6.469, 9.353], [2.997, 8.433, 5.839]], "O": [[9.72, 4.101, 6.329], [10.1, 7.204, 0.782], [0.125, 9.973, 9.022], [7.382, 3.127, 9.722], [10.352, 7.401, 8.711], [1.541, 5.161, 0.558], [10.347, 2.812, 2.099], [5.014, 1.834, 3.379], [8.5, 0.466, 5.672], [1.471, 10.087, 0.721], [1.602, 8.257, 3.194], [7.196, 8.66, 6.52], [10.435, 5.368, 3.192], [10.237, 1.43, 7.323], [7.729, 2.796, 4.563], [5.16, 1.765, 10.285], [5.362, 0.977, 7.987], [0.805, 6.153, 6.662], [2.528, 7.606, 0.813], [5.288, 4.407, 3.886], [8.828, 4.698, 1.049], [10.038, 0.241, 3.07], [7.547, 10.374, 0.696], [2.517, 0.13, 3.41], [10.301, 2.669, 4.494], [2.049, 5.885, 4.433], [7.705, 5.493, 3.421], [7.31, 0.126, 3.311]]}}, "structure_relaxed_by_dft": {"cubic_cell_side_angstrom": 10.517, "positions_angstrom": {"Al": [[2.431, 6.694, 5.976], [4.231, 8.378, 9.696], [1.463, 1.692, 7.297], [9.434, 6.102, 9.976], [6.718, 1.86, 3.416], [4.666, 8.538, 4.931], [6.439, 6.342, 0.097], [9.62, 10.138, 7.431], [3.228, 4.016, 7.453], [7.234, 3.829, 0.762], [3.32, 2.191, 10.072], [7.558, 7.42, 5.243], [10.013, 7.302, 6.936], [0.954, 0.518, 9.893], [8.789, 10.001, 4.228], [0.365, 4.595, 7.558], [8.933, 2.332, 5.865]], "Hf": [[1.661, 6.357, 2.389], [3.867, 1.536, 5.103], [0.338, 3.623, 0.341], [6.407, 7.173, 7.899], [1.29, 1.745, 2.907], [8.87, 3.849, 3.237], [6.037, 0.077, 9.773], [1.061, 4.247, 4.972], [8.764, 6.878, 2.417], [3.906, 3.482, 2.529], [6.658, 0.032, 6.787], [3.502, 9.964, 7.489], [1.074, 8.253, 9.902], [5.164, 4.985, 5.818], [1.48, 9.456, 4.956], [6.299, 9.195, 2.105], [8.921, 1.012, 1.54], [3.059, 9.24, 1.935], [8.129, 4.756, 7.666], [5.473, 6.203, 2.903], [5.657, 3.0, 8.32], [3.725, 5.413, 0.019], [8.735, 1.92, 8.793]], "N": [[5.403, 9.11, 8.352], [2.673, 8.614, 8.76], [3.546, 5.512, 2.168], [7.641, 2.564, 1.994], [4.954, 6.742, 9.63], [9.921, 4.378, 9.072], [5.735, 6.937, 5.093], [2.217, 0.594, 6.048], [10.083, 1.62, 10.408], [6.907, 7.339, 1.569], [1.603, 3.471, 6.909], [7.617, 2.67, 7.211], [4.489, 2.976, 6.442], [2.324, 1.166, 8.858], [10.367, 8.964, 6.167], [4.66, 8.372, 3.076], [8.391, 6.477, 6.586], [3.572, 5.643, 6.778], [2.347, 2.544, 1.177], [5.717, 4.831, 0.987], [8.406, 8.267, 3.81], [6.135, 5.008, 7.606], [4.783, 9.525, 0.617], [4.957, 10.323, 5.551], [7.969, 0.096, 8.486], [2.482, 3.03, 3.972], [3.738, 3.811, 9.208], [7.737, 6.388, 9.33], [2.982, 8.43, 5.81]], "O": [[9.666, 4.071, 6.27], [10.129, 7.166, 0.855], [0.087, 9.791, 8.946], [7.314, 3.101, 9.696], [10.383, 7.094, 8.724], [1.518, 5.244, 0.452], [10.241, 2.807, 2.065], [4.982, 1.831, 3.311], [8.506, 0.457, 5.704], [1.466, 9.961, 0.683], [1.591, 8.253, 3.154], [7.187, 8.671, 6.485], [10.418, 5.34, 3.23], [10.182, 1.429, 7.303], [7.73, 2.774, 4.55], [5.044, 1.781, 10.329], [5.266, 1.004, 8.003], [0.791, 6.067, 6.553], [2.577, 7.562, 0.785], [5.222, 4.391, 3.845], [8.866, 4.783, 0.98], [10.042, 0.254, 3.124], [7.503, 10.351, 0.725], [2.507, 0.173, 3.359], [10.341, 2.643, 4.455], [2.103, 5.921, 4.377], [7.662, 5.482, 3.395], [7.336, 0.184, 3.301]]}}, "run_times": ["melt and quench on the learned potential PET-MAD-S 1.6 (with VASP's single points, to correct its pressure), 6 runs (97 to 102 atoms): 5,044 to 7,190 s each on 4 vCPUs (AMD EPYC, Intel Xeon).", "r²SCAN+rVV10 relaxation in VASP, 6 runs (97 to 102 atoms): 331 to 603 s each on 16 vCPUs (AMD EPYC, Intel Xeon).", "r²SCAN response to a field in VASP, 4 runs (97 to 102 atoms): 1,028 to 1,431 s each on 16 vCPUs (AMD EPYC, Intel Xeon).", "r²SCAN+rVV10 force constants in VASP, 4 runs (97 to 102 atoms): 503 to 1,102 s each on 16 vCPUs (AMD EPYC).", "r²SCAN+rVV10 elastic constants in VASP, 6 runs (97 to 102 atoms): 693 to 1,038 s each on 16 vCPUs (AMD EPYC, Intel Xeon).", "HSE06 levels in VASP, 4 runs (97 to 102 atoms): 146 to 270 s each on 16 vCPUs (AMD EPYC, Intel Xeon).", "r²SCAN optical spectrum in VASP, 4 runs (97 to 102 atoms): 436 to 789 s each on 16 vCPUs (AMD EPYC, Intel Xeon)."]}